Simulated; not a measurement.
{"formula": "CsYW2O8", "space_group": "P-3m1", "property": "relaxed structure and formation energy", "method": {"name": "r²SCAN", "program": "dft", "known_error": "On oxides and halides in our tests, it missed measured formation enthalpies by 0.07 eV per atom and volumes by 1% on average. Its competing phases and elements may have used any of our builds. Put on one zero, their energies agreed within 0.13 meV per atom in nine of ten, but about one magnetic run in fifty ended in another state."}, "notes": ["A learned potential took the relaxation's first steps, and DFT finished it. No distortion of lower symmetry was looked for, except any that an order of spins or orbitals brings, so the crystal may be unstable against one.", "The values with spin–orbit coupling rest on a further run, with no atom moved. All the others leave it out.", "The hull is built from a list of measured and predicted phases of these elements, in the same method. Most of those were relaxed by a learned potential and then loosely by DFT, which in a few left the potential's cell as it was.", "In our tests the cohesive energies of 22 transition metals missed by 0.4 eV per atom on average, and a compound carries its elements' errors in proportion.", "A label such as O1 counts that element's sites, in the structure's order.", "The formation energy is relative to bcc Cs, hcp Y (ferromagnetic in r²SCAN, unlike the real metal; the moments lower that metal by about 40 meV per Y atom), bcc W and O₂ molecules.", "In a wide-gap oxide of Ti, V, Nb, Ta, Mo or W, the gap in r²SCAN is typically 0 to 15% below the measured edge of absorption, by our tests."], "values": {"formation_energy_eV_per_atom": -2.736, "energy_above_hull_meV_per_atom": 16, "cohesive_energy_eV_per_atom": 6.36, "band_gap_eV": 5.11, "gap_is_direct": false, "least_direct_gap_eV": 5.22, "density_g_per_cm3": 4.62, "volume_Å3_per_atom": 21.47, "magnetic_order": "none", "formation_energy_with_spin_orbit_eV_per_atom": -2.727, "band_gap_with_spin_orbit_eV": 5.04, "least_direct_gap_with_spin_orbit_eV": 5.13, "dimensions_of_bonding": 3, "is_polar": false, "nearest_neighbours_Å": {"W–O": 1.74, "Y–O": 2.24, "Cs–O": 3.26}, "neighbours": {"Cs": "12 O (6 at 3.26 and 6 at 3.51 Å)", "Y": "6 O at 2.24 Å [YO₆ octahedron]", "W": "4 O (1 at 1.74 and 3 at 1.79 Å) [WO₄ tetrahedron]", "O1": "1 W at 1.74 Å and 3 Cs at 3.51 Å", "O2": "1 W at 1.79 Å, 1 Y at 2.24 Å and 1 Cs at 3.26 Å"}, "shortest_distances_of_other_pairs_Å": {"Y–W": 3.98}, "lowest_mixture_of_other_formulas": [{"formula": "Cs6W11O36", "space_group": "R-3c", "share_of_atoms": 0.552, "formation_energy_eV_per_atom": -2.405}, {"formula": "Y2WO6", "space_group": "P2/c", "share_of_atoms": 0.375, "formation_energy_eV_per_atom": -3.321, "structure_is_from": "the Materials Project"}, {"formula": "Cs2WO4", "space_group": "Pnma", "share_of_atoms": 0.073, "formation_energy_eV_per_atom": -2.377, "structure_is_from": "the Materials Project"}], "energy_above_that_mixture_meV_per_atom": 11}, "structure": {"cell": {"a": 6.028, "c": 8.188}, "sites": [["Cs", "1a", 0, 0, 0], ["Y", "1b", 0, 0, 0.5], ["W", "2d", "1/3", "2/3", 0.2641], ["O", "2d", "1/3", "2/3", 0.0518], ["O", "6i", 0.1709, 0.8291, 0.3339]], "relaxed_in": "r²SCAN", "before_relaxation": {"source": "a calculated one from the Open Quantum Materials Database", "space_group": "P-3m1", "cell": {"a": 5.996, "c": 7.994}, "sites": [["Cs", "1a", 0, 0, 0], ["Y", "1b", 0, 0, 0.5], ["W", "2d", "1/3", "2/3", 0.2543], ["O", "2d", "1/3", "2/3", 0.0338], ["O", "6i", 0.1691, 0.8309, 0.3276]]}}, "notes_on_the_results": {"notes": ["Through its 6 O, Y shares corners with 6 W. Through its 4 O, W shares corners with 3 Y. That count leaves out Cs.", "The crystal lies 16 meV per atom above another structure of this formula, one from the Materials Project in space group C2/c. That structure has a formation energy of −2.752 eV per atom and 13.7 Å³ per atom, and is listed with 24 atoms in its primitive cell. On its own mesh of k-points, that structure's gap is 4.0 eV in r²SCAN.", "The relaxed crystal is itself among the listed phases, one built by analogy with a form of CsTmW₂O₈.", "No moments survive from a start with parallel spins.", "The band gap is indirect, from M to Γ. The least direct gap lies at Γ."]}, "run_times": {"relaxation_and_ground_state": ["The learned potential PET-MAD, first guess at the structure, which DFT may not use (12 atoms): 16 s on 4 vCPUs (AMD EPYC).", "r²SCAN single point, 3 runs (12 atoms): from 7 s (36 k-points) to 12 s (144 k-points) on 4 vCPUs (Intel Xeon), summing to 28 s.", "r²SCAN relaxation (12 atoms, 36 k-points, 4 steps): 10 s on 4 vCPUs (Intel Xeon).", "r²SCAN single point with band energies, 3 runs (12 atoms, 36 k-points): from 4 s (bands at 22 k-points) to 8 s (bands at 46 k-points) on 4 vCPUs, summing to 19 s.", "r²SCAN+SOC single point with band energies (12 atoms, 36 k-points, bands at 10 k-points): 7 s on 16 vCPUs (AMD EPYC).", "Together these used 6.7 vCPU-minutes."]}}